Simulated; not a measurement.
{"formula": "HgMn(SCN)4", "space_group": "I-4", "property": "band gap and magnetic moments under pressure", "method": {"name": "r²SCAN, from cells of slightly less and more volume with the shape and atoms relaxed, at 0 K", "program": "dft", "known_error": "In our tests of r²SCAN on nine mostly stiff crystals without moments, the gap's dE/d ln V was on average 1.0 eV from the measured one and its dE/dP 7 meV per GPa, though a soft crystal's error per GPa can be many times that, and those tests say nothing of a magnet's slopes."}, "notes": ["The slopes leave out spin–orbit coupling, which can change them.", "The remaining notes are on the crystal's structure and ground state.", "r²SCAN can choose the wrong magnetic order, or give one to a crystal that really has none."], "caution": "The crystal's structure or ground state is in some doubt; see the notes after the results.", "structure": {"cell": {"a": 11.345, "c": 4.422}, "sites": [["Hg", "2a", 0, 0, 0], ["Mn", "2c", 0, 0.5, 0.25], ["C", "8g", 0.0785, 0.271, 0.8799], ["N", "8g", 0.0481, 0.3565, 0.0048], ["S", "8g", 0.1237, 0.1534, 0.7003]], "relaxed_in": "r²SCAN", "starting_structure": "a calculated one from the Materials Project"}, "values": {"gap_slope_with_pressure_meV_per_GPa": -167, "gap_slope_with_log_volume_eV": 1.04, "least_direct_gap_slope_with_log_volume_eV": 1.29, "log_moment_slope_with_log_volume": 0.04, "hydrostatic_bulk_modulus_GPa": 6.2}, "ground_state": {"method": "r²SCAN", "program": "dft", "energy_above_hull_meV_per_atom": 260, "band_gap_eV": 2.4, "band_gap_with_spin_orbit_eV": 2.4, "magnetic_order": "antiferromagnetic"}, "notes_on_the_results": {"notes": ["With 2% less and more volume (steps of 0.02 in ln V), and the shape and atoms relaxed, in the same magnetic order, the pressure changes by +0.14 and −0.10 GPa, which is a bulk modulus of 6.2 GPa. Each 1% of volume changes a by −0.02% and c by 1.04%.", "The r²SCAN gap changes by −19 meV when squeezed and by +22 meV when stretched, so dE/d ln V is 1.04 eV and dE/dP is −167.1 meV per GPa.", "The least direct gap changes by −25 meV when squeezed and by +26 meV when stretched, so its dE/d ln V is 1.29 eV and its dE/dP is −207.4 meV per GPa.", "The integral of the spin density's size, which is 0.37 μB per atom, changes by −0.08% when squeezed and by +0.07% when stretched, so d ln m/d ln V is 0.04.", "The remaining notes are on the crystal's structure and ground state.", "Without a U, the gap in r²SCAN of a compound with moments on an open d shell can be several times too narrow."]}, "run_times": {"this_property": ["r²SCAN relaxation in a fixed cell, 7 runs (28 atoms, 80 k-points, spin-polarised): from 43 s (3 steps) to 1.9 min (5 steps) on 16 vCPUs (AMD EPYC), summing to 7.8 min.", "r²SCAN single point with band energies, 3 runs (28 atoms, 80 k-points, spin-polarised): from 38 s to 52 s (both of those: bands at 32 k-points) on 16 vCPUs (AMD EPYC), summing to 2.3 min.", "Together these used 2.7 vCPU-hours."]}}